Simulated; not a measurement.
{"formula": "Rh5CuAl6", "space_group": "Immm", "property": "electric field gradients and quadrupole couplings", "method": {"name": "r²SCAN", "program": "dft", "known_error": "In our tests on 74 crystals, 83 quadrupole couplings of various elements lay typically 10% from the measured ones, and within 25% four times in five, though small ones can be far off."}, "notes": ["The gradients are for atoms at rest. Vzz is the tensor's principal value of largest size. A coupling is the size of eQVzz/h, for the isotope's tabulated quadrupole moment Q (Stone, IAEA, INDC(NDS)-0833, 2021). A site's number counts its element's sites in the structure's order."], "caution": "Some of these results are doubtful; see the notes after them.", "structure": {"cell": {"a": 4.238, "b": 5.857, "c": 12.768}, "sites": [["Rh", "2a", 0, 0, 0], ["Rh", "4i", 0, 0, 0.3319], ["Rh", "4j", 0.5, 0, 0.1639], ["Cu", "2d", 0.5, 0, 0.5], ["Al", "4h", 0, 0.2466, 0.5], ["Al", "8l", 0, 0.2513, 0.167]], "relaxed_in": "r²SCAN", "starting_structure": "a calculated one from the Alexandria database"}, "values": {"sites": {"Rh1": {"Vzz_1e21_V_per_m2": 3.86, "asymmetry": 0.11}, "Rh2": {"Vzz_1e21_V_per_m2": -1.39, "asymmetry": 0.99}, "Rh3": {"Vzz_1e21_V_per_m2": null}, "Cu": {"Vzz_1e21_V_per_m2": -0.46, "asymmetry": 0.75, "Vzz_axis": "along c", "isotope": "63Cu", "quadrupole_coupling_size_MHz": 2.43, "highest_NQR_line_MHz": 1.32}, "Al1": {"Vzz_1e21_V_per_m2": -1.06, "asymmetry": 0.65, "isotope": "27Al", "quadrupole_coupling_size_MHz": 3.74, "highest_NQR_line_MHz": 1.05}, "Al2": {"Vzz_1e21_V_per_m2": 0.92, "asymmetry": 0.11, "isotope": "27Al", "quadrupole_coupling_size_MHz": 3.24, "highest_NQR_line_MHz": 0.971}}}, "ground_state": {"method": "r²SCAN", "program": "dft", "energy_above_hull_meV_per_atom": 35, "magnetic_order": "none"}, "notes_on_the_results": {"notes": ["In 10²¹ V/m², Vzz comes out as +0.49 (asymmetry 0.92) at Rh3. That isn't given as a value, since it changes much with the k-points.", "At Cu, a coarser mesh of k-points changes the gradient by 10%.", "By Löwdin's projections, Cu's d orbitals hold 9.73 electrons, and dxy + dx²−y² − (dxz + dyz)/2 − dz² is −0.01, with z along the axis of Vzz. These counts move charge from anions to cations, so they compare only between sites with like neighbours, and to about 0.03 electron. A positive imbalance makes Vzz more positive, but uneven p orbitals, which aren't counted, often outweigh it.", "At Rh1, Rh2, Al1 and Al2, a coarser mesh of k-points may change the gradient by up to a quarter, or by 0.04 × 10²¹ V/m² where it is small.", "Where the asymmetry is near 1, Vzz's sign and axis say little."]}, "run_times": {"this_property": ["r²SCAN single point with electric field gradients (12 atoms, 1,125 k-points): 14 s on 16 vCPUs (AMD EPYC).", "r²SCAN single point with electric field gradients (12 atoms, 540 k-points): 29 s on 4 vCPUs (AMD EPYC).", "r²SCAN single point (12 atoms, 540 k-points): 36 s on 4 vCPUs (AMD EPYC).", "Together these used 8.1 vCPU-minutes."]}}